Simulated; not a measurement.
{"material": "MoNi₄ on ZnS(110)", "family": "metallic compounds on III–V and II–VI semiconductors", "design": {"semiconductor": "ZnS", "face": "(110)", "contact": "MoNi4"}, "name": "MoNi₄ on ZnS(110)", "semiconductor": "ZnS", "semiconductor_face": "(110)", "contact": "MoNi4", "contact_structure": "relaxed from COD 1523776", "contact_space_group": "I4/m", "spin": "none, so any magnetic order is left out", "terminating_element": null, "segregated_element": null, "method": "Periodic cells of alternating semiconductor and contact, each with two interfaces and its own orientation of the contact, which takes the strain. The learned potential PET-MAD chose each cell's endings and arrangement. Our DFT code then relaxed all but the semiconductor's middle in r²SCAN (PAW, 480 eV). A barrier joins r²SCAN's Fermi level to the bulk's HSE06 band edges through the electrostatic potential in that middle, with spin–orbit coupling in the valence edge. It and the interface energy are means of the cell's two interfaces. The interface energy is against the bulk semiconductor and the strained contact, whose strain energy is the learned potential's, at the chemical potentials given, and against the pure element for any added atoms. A relaxation has settled once its forces are under 0.12 eV/Å and the next step promises under 0.03 eV, or once they are under 0.35 eV/Å and two steps have gained under 0.03 eV.", "check_against_measurements": {"summary": "This method failed its comparison with measurements on such contacts. Against 47 published barriers of cleanly laid contacts on III–V crystals, nearly all pure metals and two on an antimony-covered face, it was 0.30 eV off (root mean square), and 0.19 eV too low on average. The difference between two contacts on one crystal was 0.22 eV off, which is worse than the 0.17 eV of predicting none, though the difference between two semiconductors under one metal did beat that. These compounds, the ordered alloys and interface energies are unchecked. So these values are this method's, and aren't known to be a real contact's.", "properties": {}}, "notes": ["every interface is clean and at 0 K; the search lets the outer 3 to 4 Å of each crystal mix, which for a reactive metal can take up most or all of the contact, as that may be only 11 Å thick", "the search is short and can miss the lowest arrangement, and the barriers have no image lowering or band bending", "the k-mesh is shifted to leave out the zone's centre, so states at a band's very edge aren't sampled; a negative barrier means that the Fermi level lies in the band, and its size is rough", "VASP supplied the band edges' small steps from the k-mesh to the true extrema, and the spin–orbit shift", "the comparison with measurements above has no II–VI crystal; in a separate one, electron barriers on ZnS, ZnTe and CdTe were nearly 0.4 eV too low"], "caution": "Some of these results are doubtful; see the notes after them.", "electron_barrier_eV": 1.41, "hole_barrier_eV": 1.95, "hse06_band_gap_eV": 3.36, "interface_energy_J_per_m2": 1.29, "values_are": "means over the cells", "cells_without_a_result": 0, "barrier_standard_error_eV": 0.07, "barrier_standard_error_is": "from the difference between a cell's two interfaces", "chemical_potentials_against_the_elements_eV": {"Zn": -0.98, "S": -0.98, "Mo": -0.09, "Ni": -0.02}, "cells": [{"contact_face": "(121)", "contact_strains_percent": [0.6, -1.1], "area_angstrom2": 82.1, "formula": "Mo21Ni86S52Zn47", "electron_barrier_eV": 1.51, "hole_barrier_eV": 1.85, "interface_energy_J_per_m2": 1.32, "rough_electron_barriers_at_the_semiconductors_upper_and_lower_faces_from_the_field_in_its_middle_eV": [1.27, 1.75], "k_mesh": [4, 2, 1], "largest_force_eV_per_angstrom": 0.082, "relaxation_settled": true, "thickest_mixed_layer_angstrom": 0.4, "contact_atoms": 107, "contact_atoms_over_3.6_angstrom_from_the_semiconductors": 75, "structure_from_the_learned_potential": {"lattice_angstrom": [[-3.81, 5.388, 0.0], [-11.43, -5.388, 0.0], [4.452, 1.968, 38.79]], "species": ["Ni", "Ni", "Mo", "Ni", "Mo", "Ni", "Ni", "Ni", "Ni", "Mo", "Ni", "Ni", "Ni", "Ni", "Ni", "Ni", "Ni", "Ni", "Ni", "Ni", "Ni", "Mo", "Mo", "Ni", "Ni", "Mo", "Ni", "Ni", "Ni", "Ni", "S", "S", "S", "S", "Zn", "Ni", "S", "S", "S", "S", "Zn", "Zn", "Zn", "Zn", "Zn", "Zn", "Zn", "Zn", "S", "S", "S", "S", "S", "S", "S", "S", "Zn", "Zn", "Zn", "Zn", "S", "S", "S", "S", "Zn", "Zn", "Zn", "Zn", "S", "S", "S", "S", "Zn", "Zn", "Zn", "Zn", "S", "S", "S", "S", "Zn", "Zn", "Zn", "Zn", "S", "S", "S", "S", "Zn", "Zn", "Zn", "Zn", "S", "S", "S", "S", "Zn", "Zn", "Zn", "Zn", "S", "S", "S", "S", "Zn", "Zn", "Zn", "Zn", "S", "S", "S", "S", "Zn", "Zn", "Zn", "Zn", "Zn", "Zn", "Zn", "S", "Zn", "S", "S", "S", "Ni", "Zn", "Zn", "S", "S", "S", "S", "Ni", "Ni", "Ni", "Ni", "Ni", "Mo", "Ni", "Mo", "Ni", "Mo", "Ni", "Ni", "Ni", "Ni", "Ni", "Ni", "Ni", "Ni", "Ni", "Ni", "Mo", "Ni", "Ni", "Mo", "Ni", "Mo", "Ni", "Ni", "Ni", "Ni", "Ni", "Ni", "Ni", "Ni", "Ni", "Ni", "Mo", "Mo", "Mo", "Ni", "Ni", "Ni", "Ni", "Ni", "Ni", "Ni", "Ni", "Ni", "Ni", "Ni", "Ni", "Mo", "Mo", "Mo", "Ni", "Ni", "Ni", "Ni", "Ni", "Ni", "Ni", "Ni", "Ni", "Ni", "Ni", "Ni", "Mo", "Mo", "Mo", "Ni", "Ni", "Ni", "Ni", "Ni", "Ni"], "cartesian_positions_angstrom": [[-4.256, -1.243, -15.242], [-10.852, -1.976, -15.24], [-8.559, -0.885, -15.236], [-1.719, 2.358, -15.216], [-11.114, -4.476, -15.222], [-10.628, 0.542, -15.211], [-8.805, -3.376, -15.237], [-1.969, -0.191, -15.218], [-3.992, 1.252, -15.22], [-6.029, 2.704, -15.203], [-6.513, -2.328, -15.206], [-6.28, 0.197, -15.221], [-8.305, 1.607, -15.193], [-12.88, -0.541, -15.179], [-3.74, 3.768, -15.174], [-9.808, 1.687, -13.248], [-1.161, 0.967, -13.224], [-10.01, -0.825, -13.222], [-10.285, -3.329, -13.206], [-3.44, -0.026, -13.207], [-7.513, 2.714, -13.182], [-12.081, 0.625, -13.194], [-5.727, -1.111, -13.175], [-12.343, -1.946, -13.158], [-8.052, -2.315, -13.155], [-3.172, 2.418, -13.169], [-5.461, 1.374, -13.16], [-14.323, -0.406, -13.111], [-7.775, 0.297, -13.11], [-5.279, 3.916, -13.096], [-3.851, -1.312, -11.5], [-11.34, -0.897, -11.468], [-7.425, -1.186, -11.441], [-3.823, 3.9, -11.433], [-11.714, -3.4, -11.195], [-9.475, 2.866, -11.133], [-5.688, 1.435, -9.677], [-9.699, -3.928, -9.64], [-1.79, 1.276, -9.531], [-9.523, 1.423, -9.506], [-3.847, 0.12, -9.472], [-11.526, 0.262, -9.404], [-7.554, 0.179, -9.382], [-3.742, 5.242, -9.329], [-5.728, 2.607, -7.697], [-9.593, -2.655, -7.69], [-1.831, 2.634, -7.625], [-9.513, 2.758, -7.601], [-11.472, -1.259, -7.646], [-3.772, -1.324, -7.644], [-7.65, -1.337, -7.634], [-3.777, 3.907, -7.524], [-1.88, 1.323, -5.704], [-9.538, -3.999, -5.753], [-9.527, 1.367, -5.719], [-5.725, 1.341, -5.722], [-11.445, 0.036, -5.696], [-7.631, 0.002, -5.712], [-3.809, 0.002, -5.719], [-11.403, -5.395, -5.704], [-11.43, -1.347, -3.81], [-7.62, -1.347, -3.81], [-3.81, -1.347, -3.81], [-3.81, 4.041, -3.81], [-9.525, 2.694, -3.81], [-5.715, 2.694, -3.81], [-1.905, 2.694, -3.81], [-9.525, -2.694, -3.81], [-9.525, 1.347, -1.905], [-5.715, 1.347, -1.905], [-1.905, 1.347, -1.905], [-9.525, -4.041, -1.905], [-3.81, 0.0, -1.905], [-11.43, -5.388, -1.905], [-11.43, 0.0, -1.905], [-7.62, 0.0, -1.905], [-3.81, -1.347, 0.0], [-3.81, 4.041, 0.0], [-11.43, -1.347, 0.0], [-7.62, -1.347, 0.0], [-13.335, -2.694, 0.0], [-9.525, -2.694, 0.0], [-9.525, 2.694, 0.0], [-5.715, 2.694, 0.0], [-1.905, 1.347, 1.905], [-9.525, -4.041, 1.905], [-9.525, 1.347, 1.905], [-5.715, 1.347, 1.905], [-11.43, 0.0, 1.905], [-7.62, 0.0, 1.905], [-3.81, 0.0, 1.905], [-11.43, -5.388, 1.905], [-11.43, -1.347, 3.81], [-7.62, -1.347, 3.81], [-3.81, -1.347, 3.81], [-3.81, 4.041, 3.81], [-5.715, -2.694, 3.81], [-5.715, 2.694, 3.81], [-13.335, -2.694, 3.81], [-9.525, -2.694, 3.81], [-9.53, 1.362, 5.724], [-5.726, 1.315, 5.693], [-1.874, 1.331, 5.72], [-9.537, -4.004, 5.752], [-3.792, 0.005, 5.703], [-3.78, 5.379, 5.703], [-11.448, 0.022, 5.706], [-7.647, -0.017, 5.72], [-3.764, 3.922, 7.551], [-7.656, -1.361, 7.65], [-3.781, -1.327, 7.636], [-11.471, -1.255, 7.67], [-5.724, 2.679, 7.557], [-9.52, 2.722, 7.619], [-9.606, -2.67, 7.687], [-1.818, 2.622, 7.658], [-3.726, 5.251, 9.375], [-11.522, 0.245, 9.462], [-7.679, 0.04, 9.488], [-5.695, 1.292, 9.44], [-3.714, 0.066, 9.501], [-9.526, 1.428, 9.541], [-1.759, 1.308, 9.595], [-9.686, -3.922, 9.646], [-5.707, -2.513, 11.186], [-11.565, -3.433, 11.29], [-5.734, 2.386, 11.4], [-3.855, -1.352, 11.444], [-3.714, 3.919, 11.481], [-11.286, -0.881, 11.52], [-7.447, -1.19, 11.565], [-3.327, -0.125, 13.223], [-12.259, -1.988, 13.216], [-9.884, -0.928, 13.238], [-14.251, -0.456, 13.243], [-7.384, 2.672, 13.232], [-3.067, 2.341, 13.264], [-7.635, 0.247, 13.254], [-5.61, -1.181, 13.279], [-7.936, -2.388, 13.291], [-11.984, 0.569, 13.311], [-1.061, 0.904, 13.302], [-9.701, 1.632, 13.323], [-5.104, 3.821, 13.33], [-10.195, -3.402, 13.328], [-5.335, 1.262, 13.436], [-13.707, -1.867, 15.274], [-11.416, -0.786, 15.293], [-8.87, 2.825, 15.304], [-2.54, 0.972, 15.319], [-6.861, 1.372, 15.312], [-9.119, 0.283, 15.315], [-9.378, -2.217, 15.322], [-11.17, 1.739, 15.342], [-11.661, -3.314, 15.329], [-7.085, -1.164, 15.331], [-6.582, 3.87, 15.341], [-13.442, 0.618, 15.331], [-4.51, 2.453, 15.337], [-4.298, 4.969, 15.349], [-4.802, -0.064, 15.378], [-12.882, -0.687, 17.366], [-6.532, -2.475, 17.386], [-3.99, 1.12, 17.396], [-1.715, 2.176, 17.368], [-10.601, 0.382, 17.377], [-4.254, -1.416, 17.398], [-8.826, -3.554, 17.399], [-6.292, 0.037, 17.4], [-3.736, 3.634, 17.4], [-10.864, -2.104, 17.384], [-8.325, 1.487, 17.387], [-1.974, -0.319, 17.399], [-11.114, -4.633, 17.4], [-8.578, -1.047, 17.397], [-6.033, 2.544, 17.383], [-10.045, -0.931, 19.445], [-7.505, 2.659, 19.442], [-1.153, 0.864, 19.438], [-10.302, -3.46, 19.445], [-7.767, 0.129, 19.447], [-5.219, 3.718, 19.445], [-9.796, 1.579, 19.449], [-3.444, -0.216, 19.452], [-12.334, -2.011, 19.448], [-8.019, -2.361, 19.458], [-5.482, 1.235, 19.456], [-14.365, -0.561, 19.455], [-12.083, 0.498, 19.454], [-5.737, -1.297, 19.46], [-3.192, 2.298, 19.462], [-7.206, -1.185, 21.501], [-4.665, 2.41, 21.515], [-13.548, 0.611, 21.499], [-11.267, 1.667, 21.518], [-4.918, -0.113, 21.496], [-2.38, 3.474, 21.508], [-6.96, 1.327, 21.501], [-4.409, 4.918, 21.502], [-9.495, -2.268, 21.506], [-8.988, 2.777, 21.526], [-2.63, 0.979, 21.513], [-11.528, -0.817, 21.524], [-9.248, 0.252, 21.532], [-6.703, 3.843, 21.52], [-11.786, -3.342, 21.511]]}, "structure_relaxed_in_r2scan": {"lattice_angstrom": [[-3.81, 5.388, 0.0], [-11.43, -5.388, 0.0], [4.453, 1.949, 38.792]], "species": ["Ni", "Ni", "Mo", "Ni", "Mo", "Ni", "Ni", "Ni", "Ni", "Mo", "Ni", "Ni", "Ni", "Ni", "Ni", "Ni", "Ni", "Ni", "Ni", "Ni", "Ni", "Mo", "Mo", "Ni", "Ni", "Mo", "Ni", "Ni", "Ni", "Ni", "S", "S", "S", "S", "Zn", "Ni", "S", "S", "S", "S", "Zn", "Zn", "Zn", "Zn", "Zn", "Zn", "Zn", "Zn", "S", "S", "S", "S", "S", "S", "S", "S", "Zn", "Zn", "Zn", "Zn", "S", "S", "S", "S", "Zn", "Zn", "Zn", "Zn", "S", "S", "S", "S", "Zn", "Zn", "Zn", "Zn", "S", "S", "S", "S", "Zn", "Zn", "Zn", "Zn", "S", "S", "S", "S", "Zn", "Zn", "Zn", "Zn", "S", "S", "S", "S", "Zn", "Zn", "Zn", "Zn", "S", "S", "S", "S", "Zn", "Zn", "Zn", "Zn", "S", "S", "S", "S", "Zn", "Zn", "Zn", "Zn", "Zn", "Zn", "Zn", "S", "Zn", "S", "S", "S", "Ni", "Zn", "Zn", "S", "S", "S", "S", "Ni", "Ni", "Ni", "Ni", "Ni", "Mo", "Ni", "Mo", "Ni", "Mo", "Ni", "Ni", "Ni", "Ni", "Ni", "Ni", "Ni", "Ni", "Ni", "Ni", "Mo", "Ni", "Ni", "Mo", "Ni", "Mo", "Ni", "Ni", "Ni", "Ni", "Ni", "Ni", "Ni", "Ni", "Ni", "Ni", "Mo", "Mo", "Mo", "Ni", "Ni", "Ni", "Ni", "Ni", "Ni", "Ni", "Ni", "Ni", "Ni", "Ni", "Ni", "Mo", "Mo", "Mo", "Ni", "Ni", "Ni", "Ni", "Ni", "Ni", "Ni", "Ni", "Ni", "Ni", "Ni", "Ni", "Mo", "Mo", "Mo", "Ni", "Ni", "Ni", "Ni", "Ni", "Ni"], "cartesian_positions_angstrom": [[-4.246, -1.242, -15.26], [-10.845, -1.962, -15.253], [-8.546, -0.881, -15.255], [-1.715, 2.368, -15.21], [-11.119, -4.471, -15.224], [-10.621, 0.551, -15.214], [-8.817, -3.378, -15.241], [-1.962, -0.176, -15.221], [-3.984, 1.257, -15.238], [-6.016, 2.705, -15.217], [-6.506, -2.321, -15.212], [-6.283, 0.199, -15.247], [-8.296, 1.623, -15.194], [-12.883, -0.534, -15.169], [-3.743, 3.763, -15.17], [-9.798, 1.693, -13.254], [-1.158, 0.97, -13.221], [-10.002, -0.82, -13.242], [-10.271, -3.319, -13.234], [-3.432, -0.017, -13.221], [-7.523, 2.714, -13.179], [-12.064, 0.628, -13.201], [-5.714, -1.106, -13.187], [-12.311, -1.951, -13.137], [-8.028, -2.3, -13.165], [-3.171, 2.425, -13.172], [-5.457, 1.386, -13.21], [-14.337, -0.398, -13.106], [-7.759, 0.291, -13.134], [-5.29, 3.93, -13.071], [-3.821, -1.308, -11.514], [-11.325, -0.868, -11.488], [-7.427, -1.164, -11.449], [-3.823, 3.896, -11.43], [-11.673, -3.417, -11.205], [-9.476, 2.905, -11.154], [-5.681, 1.43, -9.639], [-9.713, -3.95, -9.608], [-1.789, 1.274, -9.532], [-9.522, 1.447, -9.504], [-3.843, 0.102, -9.472], [-11.514, 0.279, -9.414], [-7.568, 0.187, -9.387], [-3.766, 5.214, -9.338], [-5.727, 2.601, -7.679], [-9.594, -2.649, -7.682], [-1.824, 2.634, -7.634], [-9.518, 2.76, -7.598], [-11.469, -1.258, -7.648], [-3.77, -1.334, -7.63], [-7.654, -1.336, -7.628], [-3.777, 3.9, -7.516], [-1.877, 1.326, -5.703], [-9.54, -4.002, -5.744], [-9.53, 1.365, -5.711], [-5.722, 1.331, -5.705], [-11.445, 0.033, -5.702], [-7.634, 0.0, -5.714], [-3.804, -0.001, -5.723], [-11.404, -5.397, -5.708], [-11.43, -1.347, -3.81], [-7.62, -1.347, -3.81], [-3.81, -1.347, -3.81], [-3.81, 4.041, -3.81], [-9.525, 2.694, -3.81], [-5.715, 2.694, -3.81], [-1.905, 2.694, -3.81], [-9.525, -2.694, -3.81], [-9.525, 1.347, -1.905], [-5.715, 1.347, -1.905], [-1.905, 1.347, -1.905], [-9.525, -4.041, -1.905], [-3.81, 0.0, -1.905], [-11.43, -5.388, -1.905], [-11.43, 0.0, -1.905], [-7.62, 0.0, -1.905], [-3.81, -1.347, 0.0], [-3.81, 4.041, 0.0], [-11.43, -1.347, 0.0], [-7.62, -1.347, 0.0], [-13.335, -2.694, 0.0], [-9.525, -2.694, 0.0], [-9.525, 2.694, 0.0], [-5.715, 2.694, 0.0], [-1.905, 1.347, 1.905], [-9.525, -4.041, 1.905], [-9.525, 1.347, 1.905], [-5.715, 1.347, 1.905], [-11.43, 0.0, 1.905], [-7.62, 0.0, 1.905], [-3.81, 0.0, 1.905], [-11.43, -5.388, 1.905], [-11.43, -1.347, 3.81], [-7.62, -1.347, 3.81], [-3.81, -1.347, 3.81], [-3.81, 4.041, 3.81], [-5.715, -2.694, 3.81], [-5.715, 2.694, 3.81], [-13.335, -2.694, 3.81], [-9.525, -2.694, 3.81], [-9.538, 1.363, 5.72], [-5.73, 1.314, 5.689], [-1.877, 1.33, 5.719], [-9.543, -4.006, 5.748], [-3.795, 0.005, 5.706], [-3.782, 5.376, 5.707], [-11.453, 0.019, 5.71], [-7.655, -0.014, 5.719], [-3.77, 3.915, 7.55], [-7.673, -1.35, 7.638], [-3.792, -1.328, 7.627], [-11.48, -1.258, 7.667], [-5.734, 2.682, 7.556], [-9.536, 2.734, 7.613], [-9.617, -2.668, 7.686], [-1.82, 2.618, 7.663], [-3.744, 5.226, 9.39], [-11.525, 0.26, 9.467], [-7.717, 0.052, 9.486], [-5.712, 1.294, 9.431], [-3.735, 0.044, 9.516], [-9.554, 1.467, 9.538], [-1.772, 1.286, 9.587], [-9.709, -3.936, 9.632], [-5.832, -2.474, 11.21], [-11.584, -3.386, 11.292], [-5.732, 2.326, 11.435], [-3.93, -1.375, 11.472], [-3.692, 3.914, 11.495], [-11.289, -0.863, 11.514], [-7.546, -1.145, 11.574], [-3.326, -0.123, 13.229], [-12.227, -1.987, 13.225], [-9.853, -0.922, 13.2], [-14.26, -0.441, 13.236], [-7.372, 2.684, 13.246], [-3.074, 2.357, 13.278], [-7.606, 0.243, 13.265], [-5.607, -1.162, 13.284], [-7.907, -2.39, 13.293], [-11.97, 0.574, 13.304], [-1.056, 0.914, 13.292], [-9.682, 1.622, 13.333], [-5.094, 3.837, 13.309], [-10.182, -3.393, 13.331], [-5.33, 1.266, 13.468], [-13.69, -1.859, 15.275], [-11.397, -0.771, 15.281], [-8.862, 2.842, 15.298], [-2.513, 0.991, 15.31], [-6.865, 1.37, 15.33], [-9.124, 0.297, 15.312], [-9.368, -2.216, 15.314], [-11.161, 1.745, 15.346], [-11.648, -3.31, 15.318], [-7.08, -1.15, 15.345], [-6.58, 3.882, 15.347], [-13.432, 0.622, 15.328], [-4.505, 2.462, 15.34], [-4.293, 4.968, 15.342], [-4.785, -0.06, 15.384], [-12.879, -0.688, 17.361], [-6.531, -2.48, 17.388], [-3.988, 1.121, 17.397], [-1.71, 2.183, 17.367], [-10.6, 0.384, 17.379], [-4.252, -1.415, 17.405], [-8.823, -3.552, 17.398], [-6.284, 0.032, 17.41], [-3.728, 3.64, 17.399], [-10.855, -2.105, 17.364], [-8.318, 1.486, 17.384], [-1.965, -0.314, 17.386], [-11.106, -4.623, 17.399], [-8.572, -1.04, 17.394], [-6.019, 2.554, 17.377], [-10.049, -0.941, 19.437], [-7.508, 2.648, 19.442], [-1.156, 0.854, 19.429], [-10.301, -3.46, 19.448], [-7.768, 0.125, 19.455], [-5.218, 3.72, 19.449], [-9.789, 1.578, 19.452], [-3.439, -0.218, 19.448], [-12.33, -2.014, 19.441], [-8.007, -2.361, 19.445], [-5.474, 1.237, 19.45], [-14.352, -0.557, 19.443], [-12.068, 0.505, 19.454], [-5.724, -1.292, 19.469], [-3.181, 2.305, 19.458], [-7.201, -1.2, 21.5], [-4.667, 2.402, 21.516], [-13.543, 0.605, 21.499], [-11.263, 1.664, 21.525], [-4.912, -0.113, 21.499], [-2.374, 3.477, 21.507], [-6.958, 1.32, 21.5], [-4.403, 4.917, 21.494], [-9.486, -2.27, 21.498], [-8.982, 2.767, 21.526], [-2.615, 0.973, 21.497], [-11.516, -0.82, 21.513], [-9.235, 0.252, 21.535], [-6.695, 3.843, 21.518], [-11.771, -3.341, 21.501]]}}, {"contact_face": "(121)", "contact_strains_percent": [0.6, -1.1], "area_angstrom2": 82.1, "formula": "Mo21Ni85S52Zn49", "electron_barrier_eV": 1.3, "hole_barrier_eV": 2.06, "interface_energy_J_per_m2": 1.39, "rough_electron_barriers_at_the_semiconductors_upper_and_lower_faces_from_the_field_in_its_middle_eV": [1.21, 1.38], "k_mesh": [4, 2, 1], "largest_force_eV_per_angstrom": 0.047, "relaxation_settled": true, "thickest_mixed_layer_angstrom": 0.3, "contact_atoms": 106, "contact_atoms_over_3.6_angstrom_from_the_semiconductors": 75, "structure_from_the_learned_potential": {"lattice_angstrom": [[3.81, 5.388, 0.0], [-11.43, 5.388, 0.0], [4.243, 0.627, 39.028]], "species": ["Ni", "Ni", "Ni", "Mo", "Ni", "Ni", "Ni", "Ni", "Ni", "Ni", "Mo", "Mo", "Ni", "Ni", "Ni", "Ni", "Ni", "Ni", "Ni", "Ni", "Mo", "Ni", "Mo", "Ni", "Ni", "Ni", "Ni", "Ni", "Ni", "Mo", "S", "S", "S", "Zn", "S", "Zn", "Ni", "S", "S", "S", "Zn", "Zn", "S", "Zn", "Zn", "Zn", "Zn", "Zn", "Zn", "S", "S", "S", "S", "S", "S", "S", "S", "Zn", "Zn", "Zn", "Zn", "S", "S", "S", "S", "Zn", "Zn", "Zn", "Zn", "S", "S", "S", "S", "Zn", "Zn", "Zn", "Zn", "S", "S", "S", "S", "Zn", "Zn", "Zn", "Zn", "S", "S", "S", "S", "Zn", "Zn", "Zn", "Zn", "S", "S", "S", "S", "Zn", "Zn", "Zn", "Zn", "S", "S", "S", "S", "Zn", "Zn", "Zn", "Zn", "S", "S", "S", "S", "Zn", "Zn", "Zn", "Zn", "Zn", "Zn", "S", "Zn", "S", "S", "Zn", "S", "Zn", "Zn", "Zn", "S", "S", "S", "S", "Mo", "Ni", "Ni", "Ni", "Ni", "Ni", "Ni", "Ni", "Ni", "Ni", "Mo", "Mo", "Ni", "Ni", "Ni", "Ni", "Ni", "Ni", "Ni", "Ni", "Ni", "Mo", "Ni", "Ni", "Ni", "Mo", "Ni", "Mo", "Ni", "Ni", "Ni", "Ni", "Ni", "Ni", "Ni", "Ni", "Mo", "Mo", "Mo", "Ni", "Ni", "Ni", "Ni", "Ni", "Ni", "Ni", "Ni", "Ni", "Ni", "Ni", "Ni", "Mo", "Mo", "Mo", "Ni", "Ni", "Ni", "Ni", "Ni", "Ni", "Ni", "Ni", "Ni", "Ni", "Ni", "Ni", "Mo", "Mo", "Mo", "Ni", "Ni", "Ni", "Ni", "Ni", "Ni"], "cartesian_positions_angstrom": [[-3.419, 2.061, -15.394], [-3.932, 7.086, -15.382], [-1.121, 0.986, -15.367], [-5.708, 3.137, -15.374], [-3.674, 4.597, -15.366], [-6.216, 8.208, -15.341], [-1.642, 5.961, -15.369], [-8.524, 9.255, -15.334], [-5.976, 5.626, -15.334], [-1.39, 3.476, -15.347], [-8.246, 6.724, -15.32], [0.665, 4.941, -15.335], [0.908, 2.427, -15.327], [-10.282, 5.289, -15.308], [-7.998, 4.212, -15.315], [-5.358, 7.015, -13.456], [-2.858, 3.41, -13.416], [-1.032, 7.328, -13.411], [-7.727, 8.086, -13.321], [3.466, 5.283, -13.336], [-3.095, 5.959, -13.35], [1.212, 6.339, -13.315], [-0.564, 2.316, -13.317], [-9.7, 6.637, -13.279], [-3.364, 8.402, -13.277], [-5.141, 4.504, -13.283], [-0.83, 4.913, -13.273], [-7.364, 5.59, -13.226], [1.483, 3.791, -13.203], [-5.668, 9.521, -13.182], [-7.474, 9.55, -11.552], [-3.704, 4.282, -11.52], [0.015, 3.951, -11.519], [-6.556, 7.122, -11.447], [-7.75, 4.262, -11.475], [-1.937, 8.087, -11.362], [-1.933, 2.794, -11.312], [-9.506, 6.845, -9.664], [-1.88, 1.377, -9.648], [-1.843, 6.796, -9.497], [0.064, 5.412, -9.557], [-7.533, 10.894, -9.512], [-5.766, 6.653, -9.399], [-3.768, 5.493, -9.454], [-7.796, 5.427, -9.292], [-9.53, 8.056, -7.713], [-1.881, 2.666, -7.685], [-1.868, 8.112, -7.563], [-5.785, 8.111, -7.563], [-7.647, 9.47, -7.659], [0.002, 4.053, -7.674], [-3.773, 4.054, -7.638], [-7.64, 3.976, -7.55], [-5.726, 6.72, -5.702], [-1.887, 6.726, -5.706], [-9.532, 6.761, -5.74], [-1.902, 1.361, -5.739], [-7.648, 5.401, -5.687], [-3.802, 5.39, -5.706], [0.003, 0.006, -5.721], [0.022, 5.37, -5.732], [-7.62, 4.041, -3.81], [-3.81, 4.041, -3.81], [-7.62, 9.429, -3.81], [0.0, 4.041, -3.81], [-5.715, 8.082, -3.81], [-5.715, 2.694, -3.81], [-9.525, 8.082, -3.81], [-1.905, 2.694, -3.81], [-5.715, 6.735, -1.905], [-1.905, 6.735, -1.905], [-9.525, 6.735, -1.905], [-1.905, 1.347, -1.905], [-7.62, 5.388, -1.905], [-3.81, 5.388, -1.905], [0.0, 0.0, -1.905], [0.0, 5.388, -1.905], [-7.62, 4.041, 0.0], [-3.81, 4.041, 0.0], [-7.62, 9.429, 0.0], [0.0, 4.041, 0.0], [-5.715, 8.082, 0.0], [-5.715, 2.694, 0.0], [-9.525, 8.082, 0.0], [-1.905, 2.694, 0.0], [-5.715, 6.735, 1.905], [-1.905, 6.735, 1.905], [-9.525, 6.735, 1.905], [-1.905, 1.347, 1.905], [-7.62, 5.388, 1.905], [-3.81, 5.388, 1.905], [0.0, 0.0, 1.905], [0.0, 5.388, 1.905], [-7.62, 4.041, 3.81], [-3.81, 4.041, 3.81], [-7.62, 9.429, 3.81], [0.0, 4.041, 3.81], [-5.715, 8.082, 3.81], [-5.715, 2.694, 3.81], [1.905, 2.694, 3.81], [-1.905, 2.694, 3.81], [-5.715, 6.746, 5.731], [-1.9, 6.735, 5.716], [-9.519, 6.735, 5.714], [-1.916, 1.323, 5.7], [-7.606, 5.381, 5.72], [-3.819, 5.397, 5.708], [0.01, -0.008, 5.715], [-0.014, 5.368, 5.722], [-7.604, 9.432, 7.636], [-7.62, 4.032, 7.634], [-0.035, 3.996, 7.644], [-3.798, 4.075, 7.654], [-1.89, 8.128, 7.578], [-9.51, 8.109, 7.589], [-1.944, 2.675, 7.576], [-5.714, 8.029, 7.7], [-7.511, 5.476, 9.437], [-3.882, 5.585, 9.425], [-1.957, 1.215, 9.424], [-7.572, 10.763, 9.536], [-9.498, 6.724, 9.47], [-1.862, 6.777, 9.493], [-0.071, 5.277, 9.569], [-5.726, 6.858, 9.671], [-2.319, 2.202, 11.396], [-2.067, 7.905, 11.462], [-9.163, 7.67, 11.485], [-7.445, 9.52, 11.563], [-3.815, 4.46, 11.589], [-7.724, 4.316, 11.601], [0.022, 3.977, 11.621], [-5.674, 9.571, 13.256], [-5.213, 4.506, 13.324], [3.455, 5.306, 13.348], [1.432, 3.802, 13.357], [-2.896, 3.411, 13.361], [-7.457, 5.645, 13.362], [-5.442, 7.052, 13.37], [-0.876, 4.911, 13.393], [-3.394, 8.424, 13.377], [-7.746, 8.121, 13.389], [-3.144, 5.962, 13.413], [-0.595, 2.326, 13.433], [1.138, 6.306, 13.451], [-1.084, 7.329, 13.521], [-9.764, 6.652, 13.521], [-4.598, 5.882, 15.4], [-4.848, 8.409, 15.383], [-2.3, 4.826, 15.408], [-7.13, 9.481, 15.413], [-6.617, 4.447, 15.4], [-2.069, 2.32, 15.428], [-6.886, 6.96, 15.411], [-9.17, 8.056, 15.427], [-8.916, 5.485, 15.418], [-0.042, 3.711, 15.433], [2.01, 5.153, 15.45], [0.229, 1.202, 15.466], [-4.368, 3.369, 15.465], [-2.594, 7.332, 15.467], [-0.267, 6.221, 15.483], [-1.471, 3.646, 17.482], [-4.017, 7.234, 17.483], [-10.353, 5.428, 17.485], [-3.764, 4.733, 17.49], [-6.301, 8.316, 17.479], [-1.229, 1.137, 17.493], [-1.723, 6.162, 17.514], [-8.07, 4.356, 17.486], [0.823, 2.567, 17.506], [-3.488, 2.214, 17.507], [-6.026, 5.797, 17.49], [-8.557, 9.39, 17.501], [-5.79, 3.301, 17.513], [-8.328, 6.878, 17.483], [0.566, 5.08, 17.512], [1.158, 6.432, 19.547], [-5.193, 4.642, 19.555], [-7.725, 8.224, 19.54], [-1.144, 7.524, 19.558], [-7.49, 5.722, 19.547], [1.403, 3.924, 19.548], [-2.907, 3.568, 19.555], [-5.445, 7.155, 19.559], [3.448, 5.357, 19.558], [-0.862, 4.996, 19.561], [-3.402, 8.594, 19.568], [-9.746, 6.789, 19.552], [-3.164, 6.089, 19.572], [-5.697, 9.671, 19.562], [-0.621, 2.49, 19.562], [-0.025, 3.839, 21.599], [-2.565, 7.436, 21.63], [-8.916, 5.631, 21.61], [-2.331, 4.922, 21.614], [-4.86, 8.514, 21.623], [0.222, 1.32, 21.611], [-0.29, 6.361, 21.599], [-6.633, 4.57, 21.626], [-9.164, 8.151, 21.588], [-2.042, 2.4, 21.613], [-4.586, 5.995, 21.638], [-7.121, 9.587, 21.628], [-4.346, 3.496, 21.63], [-6.877, 7.083, 21.634], [2.007, 5.277, 21.616]]}, "structure_relaxed_in_r2scan": {"lattice_angstrom": [[3.81, 5.388, 0.0], [-11.43, 5.388, 0.0], [4.226, 0.646, 39.032]], "species": ["Ni", "Ni", "Ni", "Mo", "Ni", "Ni", "Ni", "Ni", "Ni", "Ni", "Mo", "Mo", "Ni", "Ni", "Ni", "Ni", "Ni", "Ni", "Ni", "Ni", "Mo", "Ni", "Mo", "Ni", "Ni", "Ni", "Ni", "Ni", "Ni", "Mo", "S", "S", "S", "Zn", "S", "Zn", "Ni", "S", "S", "S", "Zn", "Zn", "S", "Zn", "Zn", "Zn", "Zn", "Zn", "Zn", "S", "S", "S", "S", "S", "S", "S", "S", "Zn", "Zn", "Zn", "Zn", "S", "S", "S", "S", "Zn", "Zn", "Zn", "Zn", "S", "S", "S", "S", "Zn", "Zn", "Zn", "Zn", "S", "S", "S", "S", "Zn", "Zn", "Zn", "Zn", "S", "S", "S", "S", "Zn", "Zn", "Zn", "Zn", "S", "S", "S", "S", "Zn", "Zn", "Zn", "Zn", "S", "S", "S", "S", "Zn", "Zn", "Zn", "Zn", "S", "S", "S", "S", "Zn", "Zn", "Zn", "Zn", "Zn", "Zn", "S", "Zn", "S", "S", "Zn", "S", "Zn", "Zn", "Zn", "S", "S", "S", "S", "Mo", "Ni", "Ni", "Ni", "Ni", "Ni", "Ni", "Ni", "Ni", "Ni", "Mo", "Mo", "Ni", "Ni", "Ni", "Ni", "Ni", "Ni", "Ni", "Ni", "Ni", "Mo", "Ni", "Ni", "Ni", "Mo", "Ni", "Mo", "Ni", "Ni", "Ni", "Ni", "Ni", "Ni", "Ni", "Ni", "Mo", "Mo", "Mo", "Ni", "Ni", "Ni", "Ni", "Ni", "Ni", "Ni", "Ni", "Ni", "Ni", "Ni", "Ni", "Mo", "Mo", "Mo", "Ni", "Ni", "Ni", "Ni", "Ni", "Ni", "Ni", "Ni", "Ni", "Ni", "Ni", "Ni", "Mo", "Mo", "Mo", "Ni", "Ni", "Ni", "Ni", "Ni", "Ni"], "cartesian_positions_angstrom": [[-3.407, 2.064, -15.387], [-3.921, 7.091, -15.382], [-1.121, 0.99, -15.36], [-5.71, 3.144, -15.369], [-3.679, 4.603, -15.36], [-6.212, 8.211, -15.346], [-1.641, 5.978, -15.356], [-8.515, 9.248, -15.336], [-5.98, 5.623, -15.35], [-1.382, 3.483, -15.345], [-8.252, 6.726, -15.323], [0.668, 4.941, -15.351], [0.9, 2.443, -15.32], [-10.288, 5.295, -15.323], [-8.0, 4.226, -15.307], [-5.355, 7.006, -13.478], [-2.865, 3.405, -13.407], [-1.023, 7.334, -13.406], [-7.721, 8.102, -13.306], [3.464, 5.28, -13.338], [-3.086, 5.967, -13.337], [1.201, 6.325, -13.325], [-0.573, 2.317, -13.312], [-9.703, 6.648, -13.318], [-3.353, 8.412, -13.274], [-5.135, 4.51, -13.271], [-0.826, 4.912, -13.279], [-7.36, 5.601, -13.204], [1.47, 3.785, -13.201], [-5.672, 9.52, -13.175], [-7.476, 9.581, -11.554], [-3.686, 4.318, -11.549], [0.031, 3.975, -11.522], [-6.512, 7.135, -11.46], [-7.761, 4.275, -11.478], [-1.947, 8.046, -11.375], [-1.928, 2.793, -11.298], [-9.501, 6.836, -9.634], [-1.879, 1.376, -9.632], [-1.846, 6.795, -9.469], [0.072, 5.404, -9.578], [-7.533, 10.892, -9.51], [-5.775, 6.637, -9.39], [-3.767, 5.479, -9.454], [-7.797, 5.396, -9.306], [-9.53, 8.052, -7.704], [-1.874, 2.668, -7.684], [-1.866, 8.113, -7.556], [-5.79, 8.101, -7.567], [-7.647, 9.462, -7.648], [0.007, 4.053, -7.668], [-3.77, 4.052, -7.624], [-7.644, 3.968, -7.536], [-5.726, 6.716, -5.695], [-1.886, 6.725, -5.696], [-9.533, 6.758, -5.728], [-1.902, 1.358, -5.736], [-7.65, 5.402, -5.69], [-3.8, 5.393, -5.71], [0.002, 0.004, -5.725], [0.022, 5.368, -5.739], [-7.62, 4.041, -3.81], [-3.81, 4.041, -3.81], [-7.62, 9.429, -3.81], [0.0, 4.041, -3.81], [-5.715, 8.082, -3.81], [-5.715, 2.694, -3.81], [-9.525, 8.082, -3.81], [-1.905, 2.694, -3.81], [-5.715, 6.735, -1.905], [-1.905, 6.735, -1.905], [-9.525, 6.735, -1.905], [-1.905, 1.347, -1.905], [-7.62, 5.388, -1.905], [-3.81, 5.388, -1.905], [0.0, 0.0, -1.905], [0.0, 5.388, -1.905], [-7.62, 4.041, 0.0], [-3.81, 4.041, 0.0], [-7.62, 9.429, 0.0], [0.0, 4.041, 0.0], [-5.715, 8.082, 0.0], [-5.715, 2.694, 0.0], [-9.525, 8.082, 0.0], [-1.905, 2.694, 0.0], [-5.715, 6.735, 1.905], [-1.905, 6.735, 1.905], [-9.525, 6.735, 1.905], [-1.905, 1.347, 1.905], [-7.62, 5.388, 1.905], [-3.81, 5.388, 1.905], [0.0, 0.0, 1.905], [0.0, 5.388, 1.905], [-7.62, 4.041, 3.81], [-3.81, 4.041, 3.81], [-7.62, 9.429, 3.81], [0.0, 4.041, 3.81], [-5.715, 8.082, 3.81], [-5.715, 2.694, 3.81], [1.905, 2.694, 3.81], [-1.905, 2.694, 3.81], [-5.717, 6.743, 5.722], [-1.899, 6.734, 5.708], [-9.521, 6.734, 5.711], [-1.917, 1.321, 5.695], [-7.61, 5.382, 5.721], [-3.819, 5.4, 5.709], [0.01, -0.008, 5.72], [-0.014, 5.367, 5.728], [-7.605, 9.425, 7.625], [-7.622, 4.025, 7.62], [-0.037, 3.987, 7.634], [-3.797, 4.076, 7.644], [-1.887, 8.127, 7.571], [-9.51, 8.104, 7.594], [-1.95, 2.67, 7.577], [-5.716, 8.022, 7.696], [-7.508, 5.449, 9.446], [-3.883, 5.578, 9.437], [-1.96, 1.206, 9.405], [-7.573, 10.742, 9.547], [-9.497, 6.715, 9.464], [-1.862, 6.77, 9.467], [-0.069, 5.257, 9.578], [-5.732, 6.85, 9.653], [-2.298, 2.153, 11.404], [-2.04, 7.864, 11.467], [-9.152, 7.617, 11.511], [-7.46, 9.54, 11.568], [-3.791, 4.497, 11.623], [-7.735, 4.3, 11.593], [-0.032, 3.984, 11.639], [-5.675, 9.575, 13.239], [-5.218, 4.519, 13.315], [3.454, 5.312, 13.353], [1.425, 3.805, 13.318], [-2.892, 3.413, 13.354], [-7.477, 5.633, 13.36], [-5.447, 7.051, 13.405], [-0.843, 4.933, 13.411], [-3.396, 8.43, 13.355], [-7.741, 8.129, 13.386], [-3.159, 5.975, 13.428], [-0.589, 2.339, 13.455], [1.142, 6.314, 13.442], [-1.083, 7.325, 13.518], [-9.764, 6.674, 13.558], [-4.6, 5.87, 15.408], [-4.847, 8.406, 15.391], [-2.303, 4.83, 15.408], [-7.127, 9.479, 15.409], [-6.624, 4.45, 15.402], [-2.063, 2.316, 15.425], [-6.887, 6.964, 15.415], [-9.173, 8.075, 15.448], [-8.919, 5.482, 15.427], [-0.036, 3.731, 15.452], [2.011, 5.158, 15.443], [0.224, 1.206, 15.471], [-4.367, 3.381, 15.47], [-2.585, 7.337, 15.469], [-0.271, 6.238, 15.493], [-1.48, 3.663, 17.492], [-4.025, 7.243, 17.491], [-10.355, 5.444, 17.492], [-3.764, 4.744, 17.498], [-6.303, 8.328, 17.48], [-1.226, 1.148, 17.495], [-1.73, 6.169, 17.524], [-8.075, 4.359, 17.485], [0.816, 2.583, 17.519], [-3.494, 2.222, 17.501], [-6.035, 5.805, 17.487], [-8.56, 9.398, 17.498], [-5.789, 3.308, 17.512], [-8.33, 6.884, 17.478], [0.571, 5.091, 17.51], [1.149, 6.452, 19.552], [-5.201, 4.659, 19.562], [-7.736, 8.239, 19.545], [-1.151, 7.534, 19.564], [-7.497, 5.735, 19.551], [1.396, 3.94, 19.563], [-2.914, 3.576, 19.565], [-5.451, 7.167, 19.56], [3.441, 5.368, 19.558], [-0.868, 4.998, 19.563], [-3.408, 8.601, 19.566], [-9.755, 6.796, 19.556], [-3.167, 6.093, 19.574], [-5.701, 9.676, 19.561], [-0.625, 2.492, 19.568], [-0.04, 3.855, 21.62], [-2.577, 7.451, 21.643], [-8.926, 5.647, 21.617], [-2.344, 4.94, 21.623], [-4.87, 8.526, 21.631], [0.213, 1.338, 21.625], [-0.297, 6.371, 21.599], [-6.641, 4.585, 21.626], [-9.171, 8.169, 21.591], [-2.059, 2.41, 21.616], [-4.603, 6.005, 21.64], [-7.134, 9.599, 21.629], [-4.355, 3.503, 21.63], [-6.886, 7.091, 21.634], [2.003, 5.286, 21.625]]}}, {"contact_face": "(110)", "contact_strains_percent": [2.0, -5.0], "area_angstrom2": 41.1, "formula": "Mo9Ni45S32Zn26", "electron_barrier_eV": 1.47, "hole_barrier_eV": 1.88, "interface_energy_J_per_m2": 1.01, "rough_electron_barriers_at_the_semiconductors_upper_and_lower_faces_from_the_field_in_its_middle_eV": [1.61, 1.34], "k_mesh": [4, 4, 1], "largest_force_eV_per_angstrom": 0.102, "relaxation_settled": true, "thickest_mixed_layer_angstrom": 0.0, "contact_atoms": 54, "contact_atoms_over_3.6_angstrom_from_the_semiconductors": 30, "structure_from_the_learned_potential": {"lattice_angstrom": [[3.81, 5.388, 0.0], [-3.81, 5.388, 0.0], [-1.761, 1.777, 42.168]], "species": ["Mo", "Mo", "Mo", "Ni", "Ni", "Ni", "Ni", "Ni", "Ni", "Ni", "Ni", "Ni", "Ni", "Ni", "S", "S", "Ni", "S", "S", "S", "Zn", "Zn", "S", "S", "Zn", "Zn", "Zn", "Zn", "S", "S", "S", "S", "Zn", "Zn", "S", "S", "Zn", "Zn", "S", "S", "Zn", "Zn", "S", "S", "Zn", "Zn", "S", "S", "Zn", "Zn", "S", "S", "Zn", "Zn", "S", "S", "Zn", "Zn", "S", "S", "Zn", "Zn", "Zn", "Zn", "S", "S", "Zn", "Zn", "S", "S", "S", "S", "S", "Ni", "Ni", "Ni", "Ni", "Ni", "Ni", "Ni", "Ni", "Ni", "Mo", "Mo", "Mo", "Ni", "Ni", "Ni", "Ni", "Ni", "Ni", "Ni", "Ni", "Ni", "Ni", "Ni", "Ni", "Mo", "Mo", "Mo", "Ni", "Ni", "Ni", "Ni", "Ni", "Ni", "Ni", "Ni", "Ni", "Ni", "Ni", "Ni"], "cartesian_positions_angstrom": [[-1.954, 6.976, -17.435], [1.869, 5.183, -17.397], [-1.941, 3.384, -17.4], [-0.453, 1.588, -16.585], [-0.43, 8.763, -16.537], [-0.425, 5.194, -16.533], [-2.792, 5.176, -15.837], [1.015, 3.389, -15.831], [1.058, 6.98, -15.709], [-1.199, 6.972, -14.985], [-1.264, 3.401, -14.927], [2.53, 5.167, -14.917], [0.289, 1.578, -14.158], [0.267, 8.888, -13.889], [1.833, 3.301, -13.871], [-2.008, 5.262, -13.865], [0.226, 5.097, -13.818], [1.912, 6.985, -13.662], [-0.03, 4.214, -11.507], [0.016, 9.387, -11.466], [-1.851, 2.804, -11.299], [1.838, 2.998, -11.074], [1.941, 6.713, -9.548], [-1.942, 6.743, -9.501], [0.016, 10.737, -9.558], [-0.015, 5.441, -9.543], [1.919, 8.073, -7.624], [-1.919, 8.094, -7.58], [-0.006, 4.069, -7.642], [0.005, 9.415, -7.631], [-1.91, 6.729, -5.709], [1.91, 6.734, -5.723], [-3.812, 5.379, -5.714], [0.002, 5.392, -5.707], [0.0, 9.429, -3.81], [0.0, 4.041, -3.81], [1.905, 2.694, -3.81], [1.905, 8.082, -3.81], [-1.905, 6.735, -1.905], [1.905, 6.735, -1.905], [0.0, 0.0, -1.905], [0.0, 5.388, -1.905], [0.0, 9.429, 0.0], [0.0, 4.041, 0.0], [-1.905, 8.082, 0.0], [-1.905, 2.694, 0.0], [-1.905, 6.735, 1.905], [1.905, 6.735, 1.905], [-3.81, 5.388, 1.905], [0.0, 5.388, 1.905], [0.0, 9.429, 3.81], [0.0, 4.041, 3.81], [1.905, 2.694, 3.81], [-1.905, 2.694, 3.81], [-1.897, 6.727, 5.705], [1.905, 6.73, 5.718], [-3.807, 5.389, 5.714], [0.005, 5.378, 5.718], [0.001, 4.024, 7.626], [0.015, 9.446, 7.637], [-1.885, 8.087, 7.584], [1.902, 8.062, 7.629], [0.03, 10.807, 9.553], [-0.009, 5.337, 9.569], [-1.861, 6.739, 9.504], [1.886, 6.7, 9.545], [1.978, 3.016, 11.06], [1.88, 8.185, 11.294], [-0.003, 4.014, 11.475], [0.051, 9.58, 11.508], [1.898, 6.965, 13.668], [-1.796, 5.238, 13.864], [1.977, 3.299, 13.875], [3.589, 5.106, 13.989], [-0.25, 3.446, 14.076], [-0.264, 6.951, 14.246], [1.248, 8.77, 15.032], [1.268, 5.155, 15.037], [-2.588, 6.957, 15.064], [2.717, 6.968, 15.796], [-1.074, 5.166, 15.911], [-1.068, 8.748, 15.907], [-3.434, 5.17, 16.671], [0.384, 3.366, 16.689], [0.414, 6.96, 16.744], [-1.92, 3.381, 17.504], [1.894, 5.156, 17.507], [-1.919, 6.957, 17.519], [-0.428, 5.163, 18.318], [-0.45, 1.574, 18.277], [-0.431, 8.756, 18.314], [1.072, 3.36, 19.103], [-2.742, 5.173, 19.092], [1.079, 6.961, 19.12], [-1.255, 3.372, 19.9], [2.556, 5.16, 19.905], [-1.249, 6.958, 19.913], [0.245, 1.572, 20.722], [0.252, 8.758, 20.74], [0.254, 5.16, 20.745], [1.755, 3.363, 21.572], [-2.06, 5.17, 21.553], [1.752, 6.957, 21.562], [-0.583, 3.367, 22.35], [3.233, 5.163, 22.364], [-0.575, 6.959, 22.369], [-2.879, 6.963, 23.16], [0.927, 8.757, 23.154], [0.933, 5.157, 23.167], [2.408, 6.952, 23.951], [-1.39, 8.754, 24.007], [-1.402, 5.17, 23.953]]}, "structure_relaxed_in_r2scan": {"lattice_angstrom": [[3.81, 5.388, 0.0], [-3.81, 5.388, 0.0], [-1.823, 1.8, 42.263]], "species": ["Mo", "Mo", "Mo", "Ni", "Ni", "Ni", "Ni", "Ni", "Ni", "Ni", "Ni", "Ni", "Ni", "Ni", "S", "S", "Ni", "S", "S", "S", "Zn", "Zn", "S", "S", "Zn", "Zn", "Zn", "Zn", "S", "S", "S", "S", "Zn", "Zn", "S", "S", "Zn", "Zn", "S", "S", "Zn", "Zn", "S", "S", "Zn", "Zn", "S", "S", "Zn", "Zn", "S", "S", "Zn", "Zn", "S", "S", "Zn", "Zn", "S", "S", "Zn", "Zn", "Zn", "Zn", "S", "S", "Zn", "Zn", "S", "S", "S", "S", "S", "Ni", "Ni", "Ni", "Ni", "Ni", "Ni", "Ni", "Ni", "Ni", "Mo", "Mo", "Mo", "Ni", "Ni", "Ni", "Ni", "Ni", "Ni", "Ni", "Ni", "Ni", "Ni", "Ni", "Ni", "Mo", "Mo", "Mo", "Ni", "Ni", "Ni", "Ni", "Ni", "Ni", "Ni", "Ni", "Ni", "Ni", "Ni", "Ni"], "cartesian_positions_angstrom": [[-1.928, 6.957, -17.486], [1.885, 5.164, -17.456], [-1.921, 3.374, -17.454], [-0.439, 1.571, -16.59], [-0.418, 8.754, -16.551], [-0.411, 5.171, -16.54], [-2.788, 5.166, -15.871], [1.02, 3.366, -15.87], [1.074, 6.966, -15.775], [-1.212, 6.952, -15.022], [-1.272, 3.401, -14.963], [2.512, 5.139, -14.958], [0.242, 1.565, -14.184], [0.248, 8.8, -14.016], [1.79, 3.266, -13.877], [-2.051, 5.257, -13.862], [0.234, 5.14, -13.926], [1.858, 6.977, -13.683], [-0.031, 4.217, -11.48], [0.012, 9.391, -11.439], [-1.855, 2.835, -11.243], [1.836, 2.983, -11.098], [1.941, 6.712, -9.517], [-1.941, 6.746, -9.5], [0.019, 10.731, -9.548], [-0.016, 5.44, -9.531], [1.919, 8.078, -7.611], [-1.92, 8.097, -7.585], [-0.006, 4.07, -7.627], [0.004, 9.416, -7.616], [-1.911, 6.735, -5.708], [1.91, 6.734, -5.715], [-3.81, 5.379, -5.713], [-0.001, 5.392, -5.706], [0.0, 9.429, -3.81], [0.0, 4.041, -3.81], [1.905, 2.694, -3.81], [1.905, 8.082, -3.81], [-1.905, 6.735, -1.905], [1.905, 6.735, -1.905], [0.0, 0.0, -1.905], [0.0, 5.388, -1.905], [0.0, 9.429, 0.0], [0.0, 4.041, 0.0], [-1.905, 8.082, 0.0], [-1.905, 2.694, 0.0], [-1.905, 6.735, 1.905], [1.905, 6.735, 1.905], [-3.81, 5.388, 1.905], [0.0, 5.388, 1.905], [0.0, 9.429, 3.81], [0.0, 4.041, 3.81], [1.905, 2.694, 3.81], [-1.905, 2.694, 3.81], [-1.891, 6.731, 5.698], [1.912, 6.729, 5.704], [-3.799, 5.39, 5.707], [0.01, 5.381, 5.712], [0.018, 4.025, 7.601], [0.029, 9.442, 7.608], [-1.872, 8.09, 7.579], [1.918, 8.071, 7.604], [0.059, 10.797, 9.518], [0.021, 5.346, 9.53], [-1.841, 6.734, 9.484], [1.922, 6.697, 9.498], [2.005, 2.99, 11.064], [1.928, 8.217, 11.213], [0.037, 4.028, 11.422], [0.087, 9.553, 11.445], [1.934, 6.978, 13.686], [-1.794, 5.25, 13.854], [1.989, 3.298, 13.88], [3.559, 5.133, 14.093], [-0.266, 3.428, 14.139], [-0.275, 6.963, 14.236], [1.248, 8.767, 15.059], [1.263, 5.169, 15.054], [-2.595, 6.962, 15.075], [2.715, 6.971, 15.808], [-1.08, 5.174, 15.911], [-1.075, 8.756, 15.918], [-3.442, 5.17, 16.727], [0.374, 3.379, 16.732], [0.406, 6.963, 16.77], [-1.929, 3.388, 17.532], [1.884, 5.159, 17.535], [-1.932, 6.966, 17.533], [-0.431, 5.173, 18.336], [-0.453, 1.581, 18.306], [-0.43, 8.757, 18.337], [1.056, 3.368, 19.142], [-2.757, 5.178, 19.135], [1.063, 6.965, 19.154], [-1.268, 3.379, 19.942], [2.545, 5.166, 19.947], [-1.262, 6.964, 19.948], [0.23, 1.579, 20.766], [0.235, 8.764, 20.779], [0.237, 5.165, 20.781], [1.735, 3.37, 21.608], [-2.078, 5.175, 21.593], [1.734, 6.963, 21.598], [-0.598, 3.373, 22.389], [3.219, 5.169, 22.401], [-0.588, 6.966, 22.401], [-2.9, 6.969, 23.223], [0.902, 8.762, 23.217], [0.908, 5.164, 23.225], [2.382, 6.961, 24.014], [-1.413, 8.763, 24.062], [-1.426, 5.17, 24.015]]}}, {"contact_face": "(211)", "contact_strains_percent": [0.6, -1.1], "area_angstrom2": 82.1, "formula": "Mo18Ni79S60Zn54", "electron_barrier_eV": 1.34, "hole_barrier_eV": 2.01, "interface_energy_J_per_m2": 1.46, "k_mesh": [4, 2, 1], "largest_force_eV_per_angstrom": 0.031, "relaxation_settled": true, "thickest_mixed_layer_angstrom": 1.1, "contact_atoms": 97, "contact_atoms_over_3.6_angstrom_from_the_semiconductors": 56, "structure_from_the_learned_potential": {"lattice_angstrom": [[3.81, 5.388, 0.0], [-11.43, 5.388, 0.0], [-0.256, -1.76, 40.582]], "species": ["Ni", "Ni", "Ni", "Ni", "Ni", "Ni", "Ni", "Ni", "Ni", "Ni", "Ni", "Ni", "Mo", "Mo", "Mo", "Ni", "Ni", "Ni", "Ni", "Ni", "Ni", "Ni", "Ni", "S", "Ni", "Ni", "Ni", "S", "Zn", "Zn", "S", "Ni", "S", "S", "S", "Zn", "Zn", "S", "Zn", "S", "Zn", "S", "Zn", "S", "Zn", "S", "Zn", "S", "Zn", "Zn", "Zn", "S", "Zn", "Zn", "S", "S", "S", "S", "S", "S", "S", "Zn", "Zn", "Zn", "Zn", "S", "S", "S", "S", "Zn", "Zn", "Zn", "Zn", "S", "S", "S", "S", "Zn", "Zn", "Zn", "Zn", "S", "S", "S", "S", "Zn", "Zn", "Zn", "Zn", "S", "S", "S", "S", "Zn", "Zn", "Zn", "Zn", "S", "S", "S", "S", "Zn", "Zn", "Zn", "Zn", "S", "S", "S", "S", "Zn", "Zn", "Zn", "Zn", "S", "S", "S", "S", "Zn", "Zn", "Zn", "Zn", "S", "Zn", "Zn", "Zn", "S", "S", "Zn", "S", "Zn", "Zn", "Zn", "S", "S", "S", "Zn", "S", "S", "Ni", "S", "S", "Ni", "Ni", "S", "Ni", "Ni", "Ni", "Ni", "Mo", "Mo", "Mo", "Ni", "Ni", "Ni", "Ni", "Ni", "Ni", "Ni", "Ni", "Ni", "Ni", "Ni", "Ni", "Mo", "Mo", "Mo", "Ni", "Ni", "Ni", "Ni", "Ni", "Ni", "Ni", "Ni", "Ni", "Ni", "Ni", "Ni", "Mo", "Mo", "Mo", "Ni", "Ni", "Ni", "Ni", "Ni", "Ni", "Ni", "Ni", "Ni", "Ni", "Ni", "Ni", "Mo", "Mo", "Mo", "Ni", "Ni", "Ni", "Ni", "Ni", "Ni", "Ni", "Ni", "Ni", "Ni", "Ni", "Ni", "Mo", "Mo", "Mo"], "cartesian_positions_angstrom": [[-9.563, 4.809, -17.242], [-0.691, 2.953, -17.214], [-3.196, 6.602, -17.247], [-5.669, 6.662, -16.863], [-3.137, 3.013, -16.847], [3.186, 4.83, -16.726], [-8.14, 6.69, -16.417], [-5.629, 3.068, -16.451], [0.7, 4.824, -16.343], [-1.764, 4.893, -16.023], [-4.314, 8.575, -16.029], [0.767, 1.347, -15.921], [-4.189, 5.017, -15.639], [-1.741, 1.319, -15.593], [-6.77, 8.636, -15.566], [-6.69, 5.038, -15.213], [-0.408, 6.777, -15.197], [2.182, 3.246, -15.036], [-9.193, 5.118, -14.828], [-0.369, 3.275, -14.785], [-2.876, 6.936, -14.741], [-5.304, 6.967, -14.481], [-2.863, 3.244, -14.333], [-5.142, 3.187, -14.265], [-7.825, 10.524, -14.048], [-7.686, 6.934, -13.958], [0.897, 5.13, -13.821], [-9.864, 6.939, -13.763], [-4.075, 8.894, -13.606], [-1.569, 5.204, -13.606], [-1.754, 1.498, -13.236], [-4.01, 5.29, -13.158], [-6.055, 6.215, -12.681], [-7.613, 9.526, -11.749], [0.054, 4.253, -11.675], [-9.498, 8.196, -11.586], [-1.794, 2.863, -11.288], [-7.728, 3.81, -11.312], [-5.928, 8.026, -11.219], [-3.769, 4.107, -11.294], [-5.681, 2.926, -10.988], [-9.545, 6.788, -9.709], [-7.606, 10.752, -9.737], [-1.841, 1.384, -9.534], [0.092, 5.405, -9.609], [-1.866, 6.674, -9.441], [-7.708, 5.374, -9.524], [-5.801, 6.679, -9.351], [-3.845, 5.443, -9.398], [-9.506, 8.076, -7.707], [-1.87, 2.699, -7.596], [-7.627, 9.477, -7.723], [-1.908, 8.088, -7.548], [-5.765, 8.098, -7.527], [0.031, 4.057, -7.692], [-7.65, 4.022, -7.615], [-3.801, 4.024, -7.566], [-5.731, 6.72, -5.675], [-1.896, 6.712, -5.694], [-9.528, 6.757, -5.769], [-1.895, 1.342, -5.717], [-7.642, 5.387, -5.708], [-3.815, 5.396, -5.681], [0.006, -0.01, -5.743], [0.02, 5.369, -5.732], [-7.62, 4.041, -3.81], [-3.81, 4.041, -3.81], [-7.62, 9.429, -3.81], [0.0, 4.041, -3.81], [-5.715, 8.082, -3.81], [-5.715, 2.694, -3.81], [-9.525, 8.082, -3.81], [-1.905, 2.694, -3.81], [-5.715, 6.735, -1.905], [-1.905, 6.735, -1.905], [-9.525, 6.735, -1.905], [-1.905, 1.347, -1.905], [-7.62, 5.388, -1.905], [-3.81, 5.388, -1.905], [0.0, 0.0, -1.905], [0.0, 5.388, -1.905], [-7.62, 4.041, 0.0], [-3.81, 4.041, 0.0], [-7.62, 9.429, 0.0], [0.0, 4.041, 0.0], [-5.715, 8.082, 0.0], [-5.715, 2.694, 0.0], [-9.525, 8.082, 0.0], [-1.905, 2.694, 0.0], [-5.715, 6.735, 1.905], [-1.905, 6.735, 1.905], [-9.525, 6.735, 1.905], [-1.905, 1.347, 1.905], [-7.62, 5.388, 1.905], [-3.81, 5.388, 1.905], [0.0, 0.0, 1.905], [0.0, 5.388, 1.905], [-7.62, 4.041, 3.81], [-3.81, 4.041, 3.81], [-7.62, 9.429, 3.81], [0.0, 4.041, 3.81], [-5.715, 8.082, 3.81], [-5.715, 2.694, 3.81], [1.905, 2.694, 3.81], [-1.905, 2.694, 3.81], [-5.71, 6.736, 5.716], [-1.907, 6.731, 5.713], [-9.525, 6.731, 5.734], [-1.908, 1.328, 5.684], [-7.618, 5.386, 5.723], [-3.81, 5.384, 5.715], [0.002, -0.008, 5.716], [-0.002, 5.376, 5.718], [-0.002, 4.018, 7.624], [-7.62, 9.413, 7.628], [-3.817, 4.037, 7.632], [-7.609, 4.077, 7.676], [-1.912, 2.685, 7.558], [-5.694, 8.102, 7.593], [-1.913, 8.082, 7.603], [-9.528, 8.058, 7.653], [-1.922, 1.3, 9.416], [-7.635, 10.765, 9.526], [-0.007, 5.346, 9.549], [-3.832, 5.382, 9.544], [-1.911, 6.69, 9.484], [-5.688, 6.768, 9.518], [-7.596, 5.453, 9.59], [-9.542, 6.731, 9.616], [-5.602, 8.264, 11.248], [-1.922, 2.709, 11.243], [-1.896, 8.113, 11.259], [-7.611, 9.386, 11.443], [-0.057, 4.045, 11.489], [-3.79, 4.068, 11.481], [-9.59, 8.115, 11.486], [-7.515, 4.144, 11.532], [1.821, 6.449, 12.909], [-7.774, 10.634, 13.217], [-1.5, 6.666, 13.279], [-5.069, 7.21, 13.383], [-1.054, 4.542, 13.442], [-4.703, 3.7, 13.479], [-9.807, 7.176, 13.801], [-7.359, 3.814, 13.787], [-3.388, 5.633, 14.181], [-0.67, 2.145, 14.238], [-6.105, 9.067, 14.264], [-3.323, 1.918, 14.664], [-5.976, 5.512, 14.732], [-8.539, 9.066, 14.812], [-8.501, 5.714, 14.984], [-2.099, 7.569, 15.133], [0.465, 3.948, 15.188], [-2.064, 3.89, 15.492], [-10.932, 5.685, 15.519], [-4.572, 7.549, 15.525], [-4.478, 3.977, 15.896], [1.892, 5.721, 15.953], [-7.074, 7.499, 15.958], [-0.639, 5.809, 16.285], [-7.06, 4.031, 16.324], [-9.559, 7.55, 16.431], [-3.108, 5.862, 16.726], [-5.678, 9.454, 16.748], [-0.608, 2.276, 16.789], [-3.078, 2.29, 17.148], [-5.612, 5.878, 17.143], [-8.168, 9.464, 17.189], [-1.747, 7.783, 17.55], [-8.103, 5.945, 17.58], [0.796, 4.165, 17.602], [-10.602, 5.961, 18.016], [-1.695, 4.201, 17.98], [-4.241, 7.772, 17.972], [2.187, 6.034, 18.417], [-4.151, 4.249, 18.379], [-6.701, 7.832, 18.404], [-9.2, 7.867, 18.861], [-0.31, 6.1, 18.803], [-6.652, 4.293, 18.814], [-0.256, 2.543, 19.249], [-2.786, 6.156, 19.211], [-5.332, 9.732, 19.233], [-2.723, 2.603, 19.629], [-5.261, 6.2, 19.626], [-7.811, 9.777, 19.665], [-7.748, 6.224, 20.069], [1.133, 4.417, 20.062], [-5.203, 2.639, 20.04], [-10.229, 6.262, 20.492], [-1.332, 4.478, 20.45], [-3.871, 8.079, 20.444], [-6.359, 8.129, 20.877], [-1.289, 0.923, 20.89], [-3.811, 4.546, 20.855], [-8.851, 8.163, 21.338], [0.04, 6.374, 21.279], [-6.3, 4.596, 21.278], [0.105, 2.82, 21.719], [-2.418, 6.45, 21.688], [-8.775, 4.653, 21.704], [-4.903, 6.476, 22.111], [-7.465, 10.042, 22.18], [-2.378, 2.857, 22.115], [-7.384, 6.541, 22.558], [1.489, 4.686, 22.518], [-4.837, 2.934, 22.496], [-3.518, 8.393, 22.916], [-9.886, 6.554, 22.973], [-0.983, 4.745, 22.906]]}, "structure_relaxed_in_r2scan": {"lattice_angstrom": [[3.81, 5.388, 0.0], [-11.43, 5.388, 0.0], [-0.264, -1.746, 40.616]], "species": ["Ni", "Ni", "Ni", "Ni", "Ni", "Ni", "Ni", "Ni", "Ni", "Ni", "Ni", "Ni", "Mo", "Mo", "Mo", "Ni", "Ni", "Ni", "Ni", "Ni", "Ni", "Ni", "Ni", "S", "Ni", "Ni", "Ni", "S", "Zn", "Zn", "S", "Ni", "S", "S", "S", "Zn", "Zn", "S", "Zn", "S", "Zn", "S", "Zn", "S", "Zn", "S", "Zn", "S", "Zn", "Zn", "Zn", "S", "Zn", "Zn", "S", "S", "S", "S", "S", "S", "S", "Zn", "Zn", "Zn", "Zn", "S", "S", "S", "S", "Zn", "Zn", "Zn", "Zn", "S", "S", "S", "S", "Zn", "Zn", "Zn", "Zn", "S", "S", "S", "S", "Zn", "Zn", "Zn", "Zn", "S", "S", "S", "S", "Zn", "Zn", "Zn", "Zn", "S", "S", "S", "S", "Zn", "Zn", "Zn", "Zn", "S", "S", "S", "S", "Zn", "Zn", "Zn", "Zn", "S", "S", "S", "S", "Zn", "Zn", "Zn", "Zn", "S", "Zn", "Zn", "Zn", "S", "S", "Zn", "S", "Zn", "Zn", "Zn", "S", "S", "S", "Zn", "S", "S", "Ni", "S", "S", "Ni", "Ni", "S", "Ni", "Ni", "Ni", "Ni", "Mo", "Mo", "Mo", "Ni", "Ni", "Ni", "Ni", "Ni", "Ni", "Ni", "Ni", "Ni", "Ni", "Ni", "Ni", "Mo", "Mo", "Mo", "Ni", "Ni", "Ni", "Ni", "Ni", "Ni", "Ni", "Ni", "Ni", "Ni", "Ni", "Ni", "Mo", "Mo", "Mo", "Ni", "Ni", "Ni", "Ni", "Ni", "Ni", "Ni", "Ni", "Ni", "Ni", "Ni", "Ni", "Mo", "Mo", "Mo", "Ni", "Ni", "Ni", "Ni", "Ni", "Ni", "Ni", "Ni", "Ni", "Ni", "Ni", "Ni", "Mo", "Mo", "Mo"], "cartesian_positions_angstrom": [[-9.555, 4.798, -17.272], [-0.675, 2.944, -17.218], [-3.184, 6.601, -17.28], [-5.67, 6.644, -16.888], [-3.112, 2.992, -16.874], [3.181, 4.789, -16.732], [-8.125, 6.664, -16.435], [-5.591, 3.069, -16.483], [0.697, 4.793, -16.327], [-1.74, 4.875, -16.068], [-4.294, 8.554, -16.043], [0.765, 1.326, -15.923], [-4.14, 5.052, -15.683], [-1.748, 1.284, -15.617], [-6.745, 8.621, -15.598], [-6.656, 4.997, -15.247], [-0.436, 6.766, -15.229], [2.182, 3.21, -15.05], [-9.162, 5.092, -14.862], [-0.405, 3.234, -14.743], [-2.879, 6.955, -14.732], [-5.308, 6.952, -14.482], [-2.893, 3.229, -14.404], [-5.148, 3.231, -14.296], [-7.826, 10.456, -14.109], [-7.673, 6.912, -13.988], [0.846, 5.169, -13.792], [-9.849, 6.896, -13.78], [-4.111, 8.887, -13.595], [-1.63, 5.188, -13.651], [-1.74, 1.546, -13.268], [-4.105, 5.174, -13.202], [-6.066, 6.286, -12.653], [-7.612, 9.543, -11.716], [0.068, 4.276, -11.675], [-9.496, 8.212, -11.618], [-1.799, 2.886, -11.316], [-7.726, 3.823, -11.294], [-5.923, 8.05, -11.177], [-3.796, 4.081, -11.272], [-5.698, 2.897, -10.968], [-9.539, 6.801, -9.704], [-7.605, 10.771, -9.729], [-1.84, 1.405, -9.536], [0.101, 5.415, -9.619], [-1.874, 6.658, -9.413], [-7.706, 5.391, -9.524], [-5.794, 6.684, -9.317], [-3.853, 5.427, -9.403], [-9.505, 8.08, -7.714], [-1.867, 2.707, -7.604], [-7.626, 9.482, -7.713], [-1.91, 8.088, -7.547], [-5.761, 8.114, -7.514], [0.034, 4.063, -7.687], [-7.646, 4.029, -7.604], [-3.802, 4.019, -7.552], [-5.728, 6.723, -5.666], [-1.897, 6.713, -5.686], [-9.526, 6.76, -5.765], [-1.892, 1.348, -5.715], [-7.64, 5.391, -5.71], [-3.814, 5.396, -5.687], [0.007, -0.007, -5.748], [0.023, 5.371, -5.74], [-7.62, 4.041, -3.81], [-3.81, 4.041, -3.81], [-7.62, 9.429, -3.81], [0.0, 4.041, -3.81], [-5.715, 8.082, -3.81], [-5.715, 2.694, -3.81], [-9.525, 8.082, -3.81], [-1.905, 2.694, -3.81], [-5.715, 6.735, -1.905], [-1.905, 6.735, -1.905], [-9.525, 6.735, -1.905], [-1.905, 1.347, -1.905], [-7.62, 5.388, -1.905], [-3.81, 5.388, -1.905], [0.0, 0.0, -1.905], [0.0, 5.388, -1.905], [-7.62, 4.041, 0.0], [-3.81, 4.041, 0.0], [-7.62, 9.429, 0.0], [0.0, 4.041, 0.0], [-5.715, 8.082, 0.0], [-5.715, 2.694, 0.0], [-9.525, 8.082, 0.0], [-1.905, 2.694, 0.0], [-5.715, 6.735, 1.905], [-1.905, 6.735, 1.905], [-9.525, 6.735, 1.905], [-1.905, 1.347, 1.905], [-7.62, 5.388, 1.905], [-3.81, 5.388, 1.905], [0.0, 0.0, 1.905], [0.0, 5.388, 1.905], [-7.62, 4.041, 3.81], [-3.81, 4.041, 3.81], [-7.62, 9.429, 3.81], [0.0, 4.041, 3.81], [-5.715, 8.082, 3.81], [-5.715, 2.694, 3.81], [1.905, 2.694, 3.81], [-1.905, 2.694, 3.81], [-5.707, 6.739, 5.714], [-1.907, 6.732, 5.707], [-9.522, 6.733, 5.725], [-1.907, 1.33, 5.684], [-7.615, 5.387, 5.728], [-3.809, 5.382, 5.72], [0.003, -0.006, 5.719], [-0.002, 5.376, 5.725], [-0.004, 4.019, 7.621], [-7.611, 9.416, 7.621], [-3.815, 4.038, 7.627], [-7.607, 4.082, 7.672], [-1.913, 2.686, 7.568], [-5.688, 8.105, 7.598], [-1.912, 8.088, 7.599], [-9.524, 8.07, 7.643], [-1.921, 1.29, 9.412], [-7.624, 10.768, 9.527], [-0.014, 5.341, 9.559], [-3.831, 5.374, 9.556], [-1.914, 6.687, 9.462], [-5.682, 6.772, 9.516], [-7.595, 5.465, 9.593], [-9.537, 6.747, 9.586], [-5.598, 8.274, 11.26], [-1.907, 2.663, 11.272], [-1.894, 8.108, 11.243], [-7.591, 9.409, 11.435], [-0.073, 4.044, 11.485], [-3.774, 4.029, 11.451], [-9.572, 8.135, 11.466], [-7.499, 4.141, 11.522], [1.874, 6.403, 12.939], [-7.696, 10.628, 13.246], [-1.511, 6.72, 13.262], [-5.069, 7.199, 13.388], [-0.982, 4.626, 13.47], [-4.703, 3.693, 13.456], [-9.741, 7.128, 13.674], [-7.398, 3.826, 13.78], [-3.398, 5.635, 14.197], [-0.581, 2.159, 14.243], [-6.111, 9.062, 14.321], [-3.297, 1.911, 14.67], [-5.996, 5.503, 14.723], [-8.626, 9.038, 14.79], [-8.534, 5.73, 14.975], [-2.084, 7.586, 15.127], [0.429, 3.951, 15.255], [-2.05, 3.889, 15.474], [-10.97, 5.643, 15.552], [-4.582, 7.541, 15.519], [-4.48, 4.003, 15.883], [1.86, 5.713, 15.972], [-7.122, 7.512, 15.955], [-0.657, 5.837, 16.307], [-7.075, 4.033, 16.33], [-9.588, 7.541, 16.447], [-3.117, 5.864, 16.738], [-5.694, 9.449, 16.765], [-0.622, 2.258, 16.808], [-3.083, 2.305, 17.149], [-5.631, 5.884, 17.117], [-8.182, 9.452, 17.189], [-1.742, 7.78, 17.55], [-8.114, 5.938, 17.577], [0.788, 4.153, 17.627], [-10.613, 5.956, 18.033], [-1.696, 4.212, 17.975], [-4.243, 7.779, 17.974], [2.173, 6.025, 18.444], [-4.166, 4.261, 18.383], [-6.712, 7.827, 18.415], [-9.207, 7.863, 18.874], [-0.308, 6.104, 18.816], [-6.658, 4.301, 18.815], [-0.264, 2.536, 19.26], [-2.782, 6.157, 19.204], [-5.327, 9.728, 19.237], [-2.723, 2.601, 19.634], [-5.261, 6.196, 19.619], [-7.812, 9.764, 19.675], [-7.751, 6.233, 20.082], [1.127, 4.415, 20.084], [-5.206, 2.65, 20.044], [-10.236, 6.26, 20.52], [-1.333, 4.479, 20.465], [-3.866, 8.075, 20.457], [-6.355, 8.124, 20.883], [-1.292, 0.918, 20.916], [-3.812, 4.548, 20.858], [-8.844, 8.164, 21.344], [0.046, 6.375, 21.284], [-6.3, 4.601, 21.272], [0.105, 2.806, 21.743], [-2.414, 6.443, 21.687], [-8.774, 4.645, 21.708], [-4.912, 6.482, 22.121], [-7.468, 10.047, 22.204], [-2.386, 2.871, 22.115], [-7.398, 6.545, 22.578], [1.488, 4.663, 22.551], [-4.843, 2.94, 22.504], [-3.517, 8.387, 22.913], [-9.881, 6.544, 22.99], [-0.978, 4.748, 22.918]]}}], "notes_on_the_results": {"notes": ["in cells 1, 3 and 4 the two interfaces together are rich in the semiconductor's anions, as the search could choose among a face's endings and add atoms; a real contact with fewer to draw on could have another barrier", "the chemical potentials given are in the middle of the range that the two crystals allow; the search could add or remove atoms at those, as if from a reservoir, and the interface energy includes what that gained; had the two crystals been their only source, with pure elements left over, the same cells would give about 1.9 J/m², or less if those elements reacted in turn", "the calculated gap is 0.2 to 0.4 eV narrower than the measured one"]}, "run_times": ["structure search with the learned potential PET-MAD, 8 runs (112 to 211 atoms): 558 to 1,533 s each on 16 vCPUs (AMD EPYC, Intel Xeon).", "r²SCAN relaxation in our DFT code, 4 runs (112 to 211 atoms): 190 to 873 s each on 16 vCPUs (AMD EPYC).", "r²SCAN single point in our DFT code (206 atoms): 434 s on 60 vCPUs (AMD EPYC).", "r²SCAN single point in our DFT code, 2 runs (207 to 211 atoms): 197 to 208 s each on 60 vCPUs (AMD EPYC).", "r²SCAN single point in our DFT code (112 atoms): 125 s on 16 vCPUs (AMD EPYC)."]}